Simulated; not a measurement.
{"formula": "C24H30N4O6P2", "space_group": "P-1", "property": "spin–orbit splittings at the band edges", "method": {"name": "r²SCAN with spin–orbit coupling", "program": "dft", "known_error": "In our tests on 11 semiconductors with no atom heavier than tellurium, r²SCAN's split-off energies were typically 5% under the measured ones (in Carrier and Wei, arXiv:cond-mat/0403409), while its gaps are usually too narrow, and its spin splittings have had only one test against measurement (Sakano et al., arXiv:1205.3005)."}, "notes": ["The bands, and so the gap, were made self-consistent with spin–orbit coupling, with no atom moved.", "The crystal has an inversion, which with time reversal keeps every level twofold, so no band's spins are split.", "The remaining notes are on the crystal's structure and ground state.", "In a crystal of molecules, the gap in r²SCAN+rVV10 was typically 35 to 45% narrower than by G₀W₀ in our tests."], "structure": {"cell": {"a": 7.855, "b": 9.306, "c": 9.668, "alpha": 119.79, "beta": 101.23, "gamma": 98.67}, "sites": [["C", "2i", -0.0204, 0.1688, 0.4682], ["C", "2i", 0.0023, 0.1634, 0.2109], ["C", "2i", 0.045, 0.5911, 0.0514], ["C", "2i", 0.0613, 0.2926, 0.9177], ["C", "2i", 0.1757, 0.4115, 0.4908], ["C", "2i", 0.2288, 0.5007, 0.669], ["C", "2i", 0.2465, 0.3527, 0.9869], ["C", "2i", 0.2383, 0.6512, 0.1209], ["C", "2i", 0.2608, 0.4963, 0.4229], ["C", "2i", 0.3346, 0.5319, 0.0894], ["C", "2i", 0.3497, 0.6624, 0.7656], ["C", "2i", 0.3833, 0.6567, 0.5277], ["H", "2i", 0.0065, 0.8449, 0.1635], ["H", "2i", -0.0202, 0.2483, 0.1667], ["H", "2i", 0.0809, 0.7516, 0.4392], ["H", "2i", 0.1251, 0.9378, 0.8435], ["H", "2i", 0.1261, 0.9494, 0.6297], ["H", "2i", 0.0868, 0.1364, 0.5275], ["H", "2i", 0.1076, 0.1051, 0.167], ["H", "2i", 0.1728, 0.4449, 0.7311], ["H", "2i", 0.2322, 0.436, 0.2891], ["H", "2i", 0.326, 0.2618, 0.9595], ["H", "2i", 0.3848, 0.7402, 0.9012], ["H", "2i", 0.3819, 0.0565, 0.5687], ["H", "2i", 0.4523, 0.7258, 0.4819], ["H", "2i", 0.4809, 0.5776, 0.1441], ["H", "2i", 0.5182, 0.8646, 0.7732], ["P", "2i", 0.3598, 0.8804, 0.2421], ["O", "2i", 0.2927, 0.9763, 0.3898], ["O", "2i", 0.3425, 0.9422, 0.1236], ["O", "2i", 0.4361, 0.1132, 0.6965], ["N", "2i", 0.0507, 0.2569, 0.3931], ["N", "2i", 0.4256, 0.7388, 0.696]], "relaxed_in": "r²SCAN+rVV10", "starting_structure": "a measured one from the Crystallography Open Database"}, "values": {"r²SCAN_gap_without_the_coupling_eV": 3.21, "r²SCAN_gap_with_the_coupling_eV": 3.21, "valence_top_at": "Γ", "conduction_bottom_at": "Γ", "valence_spin_splitting_meV": 0, "valence_spin_splitting_coefficient_α_eV_Å": 0, "conduction_spin_splitting_meV": 0, "conduction_spin_splitting_coefficient_α_eV_Å": 0}, "ground_state": {"method": "r²SCAN+rVV10", "program": "dft", "energy_above_hull_meV_per_atom": 158, "magnetic_order": "none"}, "notes_on_the_results": {"notes": ["Without the coupling, the valence edge at Γ has three levels within 133 meV. With it, the second pair of levels there lies 122 meV lower than the first, and the third 133 meV lower. The closest fit to one threefold level has a split-off energy of 1.2 meV. That doesn't count as a value, since unrelated levels can fit so small an energy by chance.", "Without the coupling, the conduction edge isn't a threefold level that lies clear of the other bands, so it gets no split-off energy.", "The remaining notes are on the crystal's structure and ground state.", "Its volume ends 6% smaller than in the measured structure from which it began. The calculation leaves out thermal and zero-point expansion."]}, "run_times": {"this_property": ["r²SCAN single point, 2 runs (66 atoms): 5 s (18 k-points) and 12 s (80 k-points) on 16 vCPUs (AMD EPYC).", "r²SCAN single point with band energies, 2 runs (66 atoms, 18 k-points): 5 s (bands at 7 k-points) and 19 s (bands at 88 k-points) on 16 vCPUs (AMD EPYC).", "r²SCAN+SOC single point with band energies (66 atoms, 18 k-points, with a search for the band edges over many further k-points): 1.7 min on 16 vCPUs (Intel Xeon).", "Together these used 39 vCPU-minutes."]}}